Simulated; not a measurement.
{"formula": "Rh2CrAl", "space_group": "Fm-3m", "property": "magnetic ground state among collinear orders", "method": {"name": "r²SCAN", "program": "dft", "known_error": "On metals of V to Ni other than oxides and halides in our tests, it told rightly whether a magnet has a net moment or is an antiferromagnet in 82 of 96, made strong magnets' net moments 14% too large on average, and gave moments to 13 of 22 that have no magnetic order. Its competing phases and elements may have used any of our builds. Put on one zero, their energies agreed within 0.13 meV per atom in nine of ten, but about one magnetic run in fifty ended in another state."}, "notes": ["The moments are spins alone, and a site's is that within a sphere whose radius is about 0.4 of its atom's shortest bond.", "r²SCAN puts the magnetic metals Cr, Fe and Co too low in energy beside many of their compounds, so one that has been made can seem unstable, most of all where that element is among its competing phases.", "Plain r²SCAN's moments in the antiferromagnetic metals that we tested were about right where the measured ones are large, but 1 to 2 μB too high where those are about 2 μB or less. Plain r²SCAN also gives moments, small or large, to many metals that have no magnetic order."], "caution": "Some of these results are doubtful; see the notes after them.", "structure": {"cell": {"a": 6.007}, "sites": [["Rh", "8c", 0.25, 0.25, 0.25], ["Cr", "4a", 0, 0, 0], ["Al", "4b", 0.5, 0.5, 0.5]], "relaxed_in": "r²SCAN", "starting_structure": "a calculated one from the Alexandria database"}, "values": {"magnetic_order": "antiferromagnetic", "kind_of_order_is_decided_in_this_method": true, "net_moment_μB_per_formula_unit": 0.0, "site_moments_μB": {"Rh": [0.06, -0.06], "Cr": [2.91, -2.91]}, "list_of_orders": [{"order": "the ground state's order (spins opposed in half of the Cr–Cr pairs at 4.24 Å and all at 6.00 Å)", "energy_meV_per_magnetic_atom": -33}, {"order": "spins opposed in 2/3 of the Cr–Cr pairs at 4.24 Å and 1/3 at 6.00 Å", "energy_meV_per_magnetic_atom": -17.2}, {"order": "parallel spins", "energy_meV_per_magnetic_atom": 0}, {"order": "spins opposed in 2/3 of the Cr–Cr pairs at 4.24 Å and none at 6.00 Å", "energy_meV_per_magnetic_atom": 8.6}]}, "ground_state": {"method": "r²SCAN", "program": "dft", "energy_above_hull_meV_per_atom": 17}, "notes_on_the_results": {"notes": ["By their coarse meshes of k-points, the list's energies can be several meV off.", "The crystal's relaxation began in space group I4/mmm with 4 atoms in the primitive cell, and ended within 0.03 Å of the higher symmetry of space group Fm-3m.", "Spins are opposed in half of the Cr–Cr pairs at 4.25 Å and in all at 6.01 Å. The spins form alternating (111) layers, 3.5 Å apart.", "This is the lowest state found from nine collinear starts. The list's distances and energies, per Cr, are from rougher runs with fewer k-points, on the structure relaxed from parallel spins. With the two compared states relaxed and with the full k-points, this state lies 34 meV per Cr below parallel spins. The list leaves out the state without moments, which lies at +1523.", "In its magnetic order, a distortion strains the crystal by up to 0.2%, which is averaged out in the structure that is given."]}}